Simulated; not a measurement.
{"formula": "La3Pd4Ge2", "space_group": "C2/m", "property": "electric field gradients and quadrupole couplings", "method": {"name": "r²SCAN", "program": "our DFT code", "known_error": "In our tests on 74 crystals, 83 quadrupole couplings of various elements lay typically 10% from the measured ones, and within 25% four times in five, though small ones can be far off."}, "notes": ["The gradients are for atoms at rest. Vzz is the tensor's principal value of largest size. A coupling is the size of eQVzz/h, for the isotope's tabulated quadrupole moment Q (Stone, IAEA, INDC(NDS)-0833, 2021). A site's number counts its element's sites in the structure's order."], "caution": "Some of these results are doubtful; see the notes after them.", "structure": {"cell": {"a": 11.195, "b": 4.39, "c": 8.7, "beta": 105.08}, "sites": [["La", "2a", 0, 0, 0], ["La", "4i", 0.3298, 0, 0.3295], ["Pd", "4i", 0.056, 0, 0.3811], ["Pd", "4i", 0.2832, 0, 0.93], ["Ge", "4i", 0.3955, 0, 0.716]], "relaxed_in": "r²SCAN", "starting_structure": "a calculated one from the Alexandria database"}, "values": {"sites": {"La1": {"Vzz_1e21_V_per_m2": -5.74, "asymmetry": 0.43, "Vzz_axis": "at 20° to its shortest bond (to Pd)", "isotope": "139La", "quadrupole_coupling_size_MHz": 28.6, "highest_NQR_line_MHz": 6.01}, "La2": {"Vzz_1e21_V_per_m2": -5.81, "asymmetry": 0.92, "Vzz_axis": "at 60° to its shortest bond (to Pd)", "isotope": "139La", "quadrupole_coupling_size_MHz": 28.9, "highest_NQR_line_MHz": 5.64}, "Pd1": {"Vzz_1e21_V_per_m2": -11.1, "asymmetry": 0.9, "isotope": "105Pd", "quadrupole_coupling_size_MHz": 177, "highest_NQR_line_MHz": 47.5}, "Pd2": {"Vzz_1e21_V_per_m2": -10.7, "asymmetry": 0.93, "isotope": "105Pd", "quadrupole_coupling_size_MHz": 171, "highest_NQR_line_MHz": 45.8}, "Ge": {"Vzz_1e21_V_per_m2": -1.2, "asymmetry": 0.75, "isotope": "73Ge", "quadrupole_coupling_size_MHz": 5.69, "highest_NQR_line_MHz": 0.903}}}, "ground_state": {"method": "r²SCAN", "program": "our DFT code", "energy_above_hull_meV_per_atom": 54, "magnetic_order": "none"}, "notes_on_the_results": {"notes": ["The gradient at Pd1 and Pd2 is what is left of large parts that cancel. In our repeats of gradients over 0.3 × 10²¹ V/m² that passed our other checks, our DFT code's and VASP's sizes differed by over a quarter at 3 of 36 sites of Pd and 12 of 55 of Pt.", "At Pd1, Pd2 and Ge, a coarser mesh of k-points may change the gradient by up to a quarter, or by 0.04 × 10²¹ V/m² where it is small.", "Where the asymmetry is near 1, Vzz's sign and axis say little."]}, "run_times": {"this_property": ["Our DFT code, r²SCAN single point with electric field gradients, 2 runs (9 atoms): 21 s (960 k-points) and 40 s (1,920 k-points) on 16 vCPUs (AMD EPYC)."]}}